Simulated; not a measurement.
{"formula": "BiO2", "space_group": "R3m", "property": "relaxed structure and formation energy", "method": {"name": "r²SCAN", "program": "dft", "known_error": "On oxides and halides in our tests, it missed measured formation enthalpies by 0.07 eV per atom and volumes by 1% on average. Its competing phases and elements may have used any of our builds. Put on one zero, their energies agreed within 0.13 meV per atom in nine of ten, but about one magnetic run in fifty ended in another state."}, "notes": ["A learned potential took the relaxation's first steps, and DFT finished it. No distortion of lower symmetry was looked for, except any that an order of spins or orbitals brings, so the crystal may be unstable against one.", "The hull is built from a list of measured and predicted phases of these elements, in the same method. Most of those were relaxed by a learned potential and then loosely by DFT, which in a few left the potential's cell as it was.", "Without spin–orbit coupling, which lowers free atoms of Tl, Pb, Bi and Po, the cohesive energy is too high.", "The states at the Fermi level are averaged over about 0.1 eV.", "A label such as Bi1 counts that element's sites, in the structure's order.", "The formation energy is relative to rhombohedral Bi and O₂ molecules.", "Without a U, r²SCAN can turn an insulating oxide or halide with moments into a metal.", "r²SCAN can give a metal moments that are too large, or that the real one lacks, and can choose the wrong order."], "structure": {"cell": {"a": 7.782, "c": 9.617}, "sites": [["Bi", "3a", 0, 0, 0], ["Bi", "9b", 0.1664, 0.8336, 0.3374], ["O", "3a", 0, 0, 0.2968], ["O", "3a", 0, 0, 0.7879], ["O", "9b", 0.1415, 0.8585, 0.0762], ["O", "9b", 0.1435, 0.8565, 0.5741]], "relaxed_in": "r²SCAN", "before_relaxation": {"source": "a calculated one from the Materials Project", "space_group": "R3m", "cell": {"a": 7.82, "c": 9.862}, "sites": [["Bi", "3a", 0, 0, 0], ["Bi", "9b", 0.1659, 0.8341, 0.3451], ["O", "3a", 0, 0, 0.3052], ["O", "3a", 0, 0, 0.7872], ["O", "9b", 0.143, 0.857, 0.0829], ["O", "9b", 0.148, 0.852, 0.5799]]}}, "values": {"formation_energy_eV_per_atom": -0.976, "energy_above_hull_meV_per_atom": 124, "cohesive_energy_eV_per_atom": 3.63, "band_gap_eV": 0.0, "states_at_fermi_level_per_eV_per_atom": 0.15, "unenhanced_sommerfeld_coefficient_mJ_per_K2_per_mol_of_atoms": 0.35, "density_g_per_cm3": 9.52, "volume_Å3_per_atom": 14.01, "magnetic_order": "ferromagnetic", "kind_of_order_is_decided_in_this_method": true, "net_moment_μB_per_formula_unit": 0.5, "formation_energy_with_spin_orbit_eV_per_atom": -0.811, "band_gap_with_spin_orbit_eV": 0.0, "states_at_fermi_level_with_spin_orbit_per_eV_per_atom": 0.15, "dimensions_of_bonding": 3, "is_polar": true, "nearest_neighbours_Å": {"Bi–O": 2.04}, "neighbours": {"Bi1": "8 O (4 at 2.04, 3 at 2.71 and 1 at 2.85 Å) [BiO₄ tetrahedron]", "Bi2": "8 O at 2.28 to 2.53 Å", "O1": "4 Bi (3 at 2.28 and 1 at 2.85 Å)", "O2": "4 Bi (1 at 2.04 and 3 at 2.52 Å)", "O3": "4 Bi (1 at 2.04 and 3 at 2.53 Å)", "O4": "4 Bi (1 at 2.30, 2 at 2.31 and 1 at 2.71 Å)"}, "shortest_distances_of_other_pairs_Å": {"Bi–Bi": 3.88}, "lowest_mixture_of_other_formulas": [{"formula": "Bi4O7", "space_group": "P-1", "share_of_atoms": 0.917, "formation_energy_eV_per_atom": -1.197, "structure_is_from": "the Materials Project"}, {"formula": "O2", "space_group": "C2/m", "share_of_atoms": 0.083, "formation_energy_eV_per_atom": -0.028, "structure_is_from": "the Materials Project"}], "energy_above_that_mixture_meV_per_atom": 123}, "measured": ["Measured on BiO2 (C2/c): band gap 2.0 eV (powder).", "Measured on Bi2O4 (monoclinic, C2/c): optical gap 2.0 eV (powder, UV-Vis diffuse reflectance).", "Measured on BiO2 (P21/m): volume 23.80 Å³/atom (298 K, diffraction)."], "notes_on_the_results": {"notes": ["The values with spin–orbit coupling rest on a further run, with no atom moved and the spins started along c. All the others leave it out. In our tests on four compounds of Pb, formation energies lay 0.12 eV per atom below measured enthalpies on average without the coupling, and 0.03 below with it. The coupling's change in the states at the Fermi level is only rough, above all near a band's edge, since its tetrahedra aren't corrected for the bands' curvature.", "Through its 8 O, each Bi shares edges with 12 Bi.", "The crystal lies 124 meV per atom above another structure of this formula, a measured one (COD 9009765) in space group C2/c. That structure has a formation energy of −1.100 eV per atom and 14.2 Å³ per atom, and is listed with 12 atoms in its primitive cell. On its own mesh of k-points, that structure's gap is 1.7 eV in r²SCAN.", "It has no gap, as the valence and conduction bands overlap, by at least 0.56 eV.", "With spin–orbit coupling it has no gap, as the valence and conduction bands, of both spins together, overlap by at least 0.50 eV. Without it there is none, as they overlap by at least 0.53 eV. The two overlaps come from different k-points, so a change in them needn't all be the coupling's."]}, "run_times": {"relaxation_and_ground_state": ["The learned potential PET-MAD, first guess at the structure, which DFT may not use (12 atoms): 18 s on 4 vCPUs (AMD EPYC).", "r²SCAN single point, 8 runs: from 8 s (12 atoms, 108 k-points, spin-polarised, light settings) to 22 s (24 atoms, 4×4×4 k-mesh, spin-polarised, light settings) on 4 vCPUs (AMD EPYC), summing to 1.9 min.", "r²SCAN relaxation, 7 runs: from 12 s (12 atoms, 9×9×9 k-mesh, spin-polarised, 3 steps) to 33 s (24 atoms, 5×5×5 k-mesh, spin-polarised, 9 steps) on 16 vCPUs (AMD EPYC), summing to 2.5 min.", "r²SCAN single point (12 atoms, 108 k-points, spin-polarised, light settings): 3.4 min on 4 vCPUs (AMD EPYC).", "r²SCAN single point with band energies, 6 runs (12 atoms, 640 k-points, spin-polarised): from 15 s (bands at 11 k-points) to 51 s (bands at 475 k-points) on 16 vCPUs (AMD EPYC), summing to 2.5 min.", "r²SCAN single point with density of states (12 atoms, 108 k-points, 864-point k-mesh for the density of states, spin-polarised): 14 s on 16 vCPUs (AMD EPYC).", "r²SCAN+SOC single point with density of states (12 atoms, 108 k-points, 864-point k-mesh for the density of states): 24 s on 16 vCPUs (AMD EPYC).", "r²SCAN+SOC single point with band energies (12 atoms, 108 k-points, bands at 15 k-points): 13 s on 16 vCPUs (AMD EPYC).", "Together these used 1.9 vCPU-hours."]}}